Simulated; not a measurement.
{"material": "amorphous SiO₂/largely crystalline HfO₂ with an oxide layer of 75% Nb and 25% Zr", "family": "dipole layers between amorphous silica and largely crystalline hafnia", "design": {"dopant": "Nb", "codopant": "Zr", "share": 25}, "added_cations_1e14_per_cm2": {"Nb": 5.44, "Zr": 1.81}, "method": "Learned potentials made this structure. NEP89 quenched the two films, and PET-MAD relaxed them, and then, with every mass set to 25 u, melted the middle of the stack at 5000 K, held it at 3200 K for 4.5 ps, cooled it to 1400 K in 9 ps and then to 100 K, and relaxed it. r²SCAN at 500 eV (PAW, Γ point, dipole correction) then relaxed it for up to 12 steps, towards 0.12 eV/Å. Atoms tagged 0 stayed where the potentials put them, and those tagged 2 moved as one body. The undoped stacks' and crystalline oxides' values were calculated beforehand in the DFT code, with the same PAW files. A threshold shift is the vacuum step of a blank, which is the same stack with a layer of HfO₂, less this stack's.", "check_against_measurements": "This method missed its check: for six elements, differences between mean shifts were 0.32 V off, where 0.25 was allowed and predicting no change gives 0.44. That supports a large change's direction, and not its size. The other quantities are unchecked. No measured shift was compared for Nb. No measured shift was compared for Zr.", "limits": "There is no silicon channel, gate metal or fixed charge, and the layer was put at the interface by hand. The potentials have no explicit long-range electrostatics. PET-MAD's energies favour large dipoles more than r²SCAN's do, so it probably exaggerates differences between layers. The slab's free faces can set its gap. The melt's height is fixed by an assumed volume for each oxide, which the added thickness mostly repeats.", "note": "This is one small glass. Its step scatters from glass to glass by 0.6 to 1.2 V, depending on the layer, so only the mean of many is a prediction. A state's shares are as the DFT code divides it among the atoms, and another division would give other shares.", "zero_of_the_shifts": "The blank only adds HfO₂ to HfO₂, which should shift nothing, yet its vacuum step lies 0.26 ± 0.05 V from that of the stack with no layer, for an unknown cause. So the zero of these shifts is unsure by about that much, and those from the blank were mostly more negative than the measured ones. This layer's mean shift is negative from the blank and positive from the stack with no layer, so the calculation doesn't show which way it moves a threshold.", "threshold_shift_of_all_cells_V": {"mean": -0.156, "standard_error": 0.06, "cells": 126, "mean_from_the_stack_with_no_layer": 0.112}, "r2SCAN": {"vacuum_step_hafnia_less_silica_eV": -1.829, "slab_gap_eV": 3.372, "highest_filled_state_shares": {"O": 0.96, "Si": 0.03, "Hf": 0.0, "Zr": 0.0, "Nb": 0.01}, "lowest_empty_state_shares": {"O": 0.31, "Si": 0.0, "Hf": 0.03, "Zr": 0.01, "Nb": 0.65}, "threshold_shift_V": 1.062, "largest_force_left_eV_per_angstrom": 0.071, "dopants": {"Nb": {"effective_coordination_number": 4.45, "oxygen_bond_angstrom": 1.91, "share_of_its_oxygens_on_Si": 0.16, "share_of_its_oxygens_on_Hf": 0.48}, "Zr": {"effective_coordination_number": 4.06, "oxygen_bond_angstrom": 1.994, "share_of_its_oxygens_on_Si": 0.22, "share_of_its_oxygens_on_Hf": 0.22}}, "Si_O_Si_bridges": 45, "oxygens_on_one_Si": 6, "O_O_bonds": 0}, "structure_from_the_learned_potentials": {"cell_angstrom": [10.5, 10.5, 30.0], "elements": "O Si Si O O Si Si O O Si O O O O O O Si Si O O O O O Si O O O O O Si O O Si Si Si O O O O O Si O Si O O Si O Si O O O O O O Si Si Si O Si O Si O O O O O Si Si Si O O O O O Hf O O O O O Hf O Hf O Hf O O O O Hf O O O O O Hf O Hf Hf O Hf O O Hf Hf O O O O Hf O O Hf O O Hf Hf O Hf Hf O Hf Hf O O O Hf O O O O Hf O Hf O O Hf Hf O O O O O O Zr O O Nb Nb O O Nb O O O O O Zr O O O Nb O O Nb O O O Nb O O", "tags": "100010010110110111110011000011111010011100101100100110011100101100100111222212212121221211222221122221211212112212211212111111212112211222111111111111111111111111111111111", "positions_angstrom": [[1.123, 3.584, 10.808], [0.858, 0.258, 6.663], [0.683, 7.931, 6.315], [0.767, 7.976, 7.945], [7.518, 3.125, 12.826], [5.648, 7.048, 6.569], [1.409, 3.101, 6.728], [4.034, 5.723, 12.273], [6.904, 7.275, 5.517], [2.924, 1.306, 11.963], [0.134, 9.213, 12.17], [8.52, 2.298, 8.19], [6.478, 5.112, 14.102], [4.371, 1.738, 12.433], [2.857, 6.079, 8.035], [3.349, 1.149, 17.79], [2.42, 6.093, 12.181], [6.876, 3.57, 14.231], [8.632, 7.74, 11.271], [2.589, 10.248, 12.275], [10.346, 3.455, 6.47], [1.143, 9.414, 5.781], [1.889, 2.191, 12.856], [9.374, 9.162, 11.146], [4.306, 6.373, 5.914], [8.108, 4.556, 6.969], [7.948, 8.412, 7.602], [8.141, 2.042, 5.717], [8.335, 10.351, 11.373], [7.68, 2.602, 9.539], [8.927, 5.218, 11.746], [1.906, 8.825, 10.245], [5.148, 6.672, 11.441], [8.178, 8.204, 5.981], [6.8, 0.031, 10.862], [1.36, 10.481, 8.186], [1.685, 6.778, 5.787], [2.76, 1.65, 10.373], [6.444, 9.448, 9.648], [2.017, 6.093, 10.607], [8.206, 0.493, 6.271], [6.148, 6.028, 7.718], [8.823, 3.632, 12.037], [6.993, 0.261, 7.366], [1.641, 4.939, 13.006], [1.712, 8.973, 11.86], [1.627, 2.932, 8.315], [8.802, 3.104, 6.794], [9.935, 9.395, 9.654], [5.395, 8.51, 7.299], [6.852, 3.969, 9.22], [8.831, 2.85, 10.64], [4.425, 6.799, 9.993], [9.749, 0.4, 6.785], [2.838, 5.842, 6.441], [2.266, 3.07, 9.773], [8.143, 6.283, 10.833], [6.576, 6.025, 11.126], [6.639, 9.308, 8.034], [1.596, 1.596, 6.095], [1.081, 3.508, 12.432], [2.412, 4.269, 6.155], [5.984, 10.359, 12.234], [6.682, 1.468, 10.097], [9.667, 7.594, 5.792], [8.064, 9.692, 5.276], [3.22, 5.784, 9.551], [0.899, 9.18, 9.036], [7.376, 5.182, 8.286], [8.373, 6.047, 9.238], [10.088, 3.289, 12.965], [3.473, 4.176, 9.697], [4.641, 6.581, 22.913], [4.311, 8.331, 24.724], [3.162, 10.081, 24.298], [7.119, 4.831, 24.677], [8.539, 4.844, 20.833], [9.564, 8.334, 24.721], [7.162, 10.085, 22.718], [3.842, 0.318, 14.724], [0.498, 1.331, 23.191], [6.134, 7.355, 15.88], [5.755, 4.83, 23.199], [8.558, 6.418, 18.836], [3.165, 3.081, 24.295], [1.867, 4.837, 24.674], [6.144, 1.387, 21.103], [7.168, 6.575, 22.716], [0.693, 3.235, 19.033], [7.774, 10.314, 20.682], [4.638, 3.081, 22.905], [4.637, 10.084, 22.913], [9.889, 6.585, 22.908], [1.866, 1.331, 24.664], [9.563, 4.837, 24.724], [2.002, 9.882, 20.586], [3.253, 8.202, 20.948], [8.418, 6.582, 24.301], [5.753, 1.334, 23.202], [9.561, 1.327, 24.719], [8.416, 3.082, 24.306], [5.107, 9.282, 17.531], [1.913, 3.085, 22.711], [2.022, 3.169, 20.582], [4.831, 4.748, 19.259], [7.168, 3.082, 22.72], [9.512, 10.218, 19.403], [9.889, 3.085, 22.916], [0.607, 6.508, 19.106], [9.917, 1.514, 18.569], [9.882, 10.082, 22.903], [7.122, 8.331, 24.67], [9.943, 4.865, 19.415], [1.913, 10.078, 22.71], [1.917, 6.581, 22.711], [7.39, 3.103, 20.694], [7.27, 6.639, 20.598], [4.307, 1.336, 24.723], [4.684, 8.425, 19.439], [3.165, 6.58, 24.299], [0.738, 4.839, 21.071], [4.897, 1.294, 19.066], [2.047, 6.679, 20.544], [6.156, 3.086, 19.07], [3.208, 7.157, 18.629], [5.949, 8.268, 21.061], [0.504, 4.836, 23.196], [3.831, 2.743, 19.966], [1.87, 8.333, 24.668], [8.709, 3.38, 18.51], [0.634, 8.319, 21.081], [8.416, 10.081, 24.3], [7.119, 1.336, 24.678], [9.841, 8.279, 19.038], [5.817, 6.616, 19.107], [4.309, 4.827, 24.718], [0.502, 8.335, 23.193], [5.751, 8.333, 23.199], [7.862, 3.271, 15.496], [1.207, 1.283, 20.875], [5.983, 4.827, 21.041], [8.432, 8.309, 20.608], [3.215, 5.054, 20.423], [3.886, 10.299, 19.96], [2.346, 0.755, 16.273], [5.663, 2.542, 14.532], [3.809, 4.254, 17.596], [2.741, 4.493, 16.135], [1.725, 7.764, 17.272], [5.874, 1.533, 17.17], [5.386, 7.728, 12.638], [7.474, 6.544, 17.035], [6.552, 10.365, 19.147], [6.583, 10.33, 15.161], [2.372, 9.046, 16.173], [2.195, 2.802, 15.646], [8.734, 1.655, 20.585], [5.267, 6.598, 14.321], [8.27, 1.155, 17.402], [6.609, 4.794, 17.326], [7.902, 8.611, 17.541], [6.728, 10.016, 17.02], [1.572, 5.877, 16.579], [2.189, 7.63, 12.669], [5.33, 0.783, 13.851], [10.425, 8.045, 17.098], [1.407, 9.074, 18.832], [3.761, 5.478, 14.953], [7.245, 2.875, 17.231], [0.566, 0.91, 17.14], [8.727, 6.066, 15.99]]}, "structure_after_r2SCAN": {"cell_angstrom": [10.5, 10.5, 30.0], "elements": "O Si Si O O Si Si O O Si O O O O O O Si Si O O O O O Si O O O O O Si O O Si Si Si O O O O O Si O Si O O Si O Si O O O O O O Si Si Si O Si O Si O O O O O Si Si Si O O O O O Hf O O O O O Hf O Hf O Hf O O O O Hf O O O O O Hf O Hf Hf O Hf O O Hf Hf O O O O Hf O O Hf O O Hf Hf O Hf Hf O Hf Hf O O O Hf O O O O Hf O Hf O O Hf Hf O O O O O O Zr O O Nb Nb O O Nb O O O O O Zr O O O Nb O O Nb O O O Nb O O", "tags": "100010010110110111110011000011111010011100101100100110011100101100100111222212212121221211222221122221211212112212211212111111212112211222111111111111111111111111111111111", "positions_angstrom": [[1.16, 3.628, 10.83], [0.858, 0.258, 6.663], [0.683, 7.931, 6.315], [0.767, 7.976, 7.945], [7.56, 3.37, 12.886], [5.648, 7.048, 6.569], [1.409, 3.101, 6.728], [4.13, 5.811, 12.277], [6.904, 7.275, 5.517], [2.925, 1.352, 11.959], [0.176, 9.274, 12.168], [8.52, 2.298, 8.19], [6.506, 5.47, 14.075], [4.355, 1.927, 12.346], [2.857, 6.079, 8.035], [3.348, 1.783, 17.743], [2.513, 6.148, 12.185], [6.86, 3.918, 14.224], [8.682, 7.771, 11.253], [2.661, 10.282, 12.284], [10.346, 3.455, 6.47], [1.143, 9.414, 5.781], [1.888, 2.209, 12.89], [9.402, 9.205, 11.157], [4.306, 6.373, 5.914], [8.108, 4.556, 6.969], [7.948, 8.412, 7.602], [8.141, 2.042, 5.717], [8.324, 10.35, 11.42], [7.696, 2.616, 9.55], [9.059, 5.278, 11.687], [1.921, 8.847, 10.243], [5.229, 6.7, 11.377], [8.178, 8.204, 5.981], [6.793, 0.063, 10.902], [1.36, 10.481, 8.186], [1.685, 6.778, 5.787], [2.708, 1.642, 10.37], [6.454, 9.473, 9.666], [2.104, 6.123, 10.615], [8.206, 0.493, 6.271], [6.148, 6.028, 7.718], [8.881, 3.716, 12.039], [6.993, 0.261, 7.366], [1.74, 4.987, 13.009], [1.754, 9.022, 11.855], [1.627, 2.932, 8.315], [8.802, 3.104, 6.794], [9.946, 9.442, 9.661], [5.395, 8.51, 7.299], [6.852, 3.969, 9.22], [8.824, 2.87, 10.681], [4.512, 6.75, 9.928], [9.749, 0.4, 6.785], [2.838, 5.842, 6.441], [2.267, 3.078, 9.769], [8.211, 6.316, 10.802], [6.66, 6.027, 11.147], [6.639, 9.308, 8.034], [1.596, 1.596, 6.095], [1.136, 3.565, 12.454], [2.412, 4.269, 6.155], [5.99, 10.553, 12.307], [6.706, 1.482, 10.105], [9.667, 7.594, 5.792], [8.064, 9.692, 5.276], [3.268, 5.769, 9.534], [0.899, 9.18, 9.036], [7.376, 5.182, 8.286], [8.391, 6.058, 9.208], [10.135, 3.364, 12.978], [3.496, 4.158, 9.686], [4.544, 7.183, 23.032], [4.214, 8.932, 24.843], [3.066, 10.683, 24.417], [7.023, 5.433, 24.797], [8.427, 5.423, 20.944], [9.467, 8.936, 24.84], [7.066, 10.686, 22.837], [3.818, 0.771, 14.747], [0.402, 1.933, 23.311], [6.186, 7.832, 15.808], [5.659, 5.432, 23.318], [8.441, 6.987, 18.947], [3.069, 3.682, 24.415], [1.771, 5.438, 24.793], [6.032, 1.986, 21.219], [7.072, 7.177, 22.835], [0.616, 3.852, 19.165], [7.656, 10.898, 20.789], [4.542, 3.683, 23.024], [4.54, 10.686, 23.032], [9.793, 7.186, 23.027], [1.769, 1.933, 24.783], [9.466, 5.438, 24.844], [1.898, 10.476, 20.694], [3.161, 8.815, 21.059], [8.322, 7.183, 24.42], [5.657, 1.935, 23.322], [9.464, 1.929, 24.839], [8.32, 3.684, 24.425], [5.07, 9.823, 17.601], [1.816, 3.687, 22.831], [1.93, 3.785, 20.698], [4.719, 5.308, 19.37], [7.072, 3.683, 22.839], [9.397, 10.808, 19.529], [9.792, 3.687, 23.035], [0.497, 7.106, 19.208], [9.864, 2.1, 18.709], [9.786, 10.683, 23.022], [7.025, 8.933, 24.789], [9.84, 5.462, 19.536], [1.816, 10.68, 22.83], [1.821, 7.182, 22.83], [7.276, 3.679, 20.816], [7.155, 7.223, 20.698], [4.211, 1.937, 24.843], [4.584, 9.017, 19.534], [3.068, 7.182, 24.418], [0.638, 5.452, 21.192], [4.798, 1.886, 19.11], [1.929, 7.296, 20.656], [6.076, 3.668, 19.154], [3.069, 7.823, 18.73], [5.847, 8.871, 21.165], [0.407, 5.437, 23.316], [3.722, 3.349, 20.008], [1.773, 8.935, 24.787], [8.656, 3.955, 18.607], [0.543, 8.911, 21.21], [8.32, 10.682, 24.419], [7.022, 1.937, 24.798], [9.712, 8.877, 19.123], [5.692, 7.182, 19.219], [4.213, 5.429, 24.838], [0.406, 8.936, 23.312], [5.654, 8.934, 23.319], [7.777, 3.69, 15.554], [1.11, 1.887, 20.973], [5.871, 5.406, 21.156], [8.318, 8.889, 20.708], [3.098, 5.662, 20.497], [3.744, 10.898, 19.966], [2.272, 1.409, 16.276], [5.597, 2.941, 14.456], [3.776, 4.938, 17.63], [2.706, 5.146, 16.159], [1.627, 8.408, 17.368], [5.84, 2.113, 17.235], [5.441, 7.901, 12.434], [7.454, 7.096, 17.073], [6.437, 10.963, 19.252], [6.564, 10.823, 15.258], [2.25, 9.724, 16.303], [2.147, 3.454, 15.675], [8.628, 2.244, 20.725], [5.348, 7.005, 14.25], [8.224, 1.71, 17.543], [6.598, 5.354, 17.383], [7.824, 9.158, 17.651], [6.682, 10.591, 17.111], [1.559, 6.535, 16.618], [2.238, 7.681, 12.665], [5.311, 1.149, 13.848], [10.322, 8.651, 17.194], [1.254, 9.686, 18.96], [3.747, 6.074, 14.942], [7.206, 3.444, 17.329], [0.561, 1.576, 17.288], [8.757, 6.576, 16.115]]}, "run_times": ["melt and quench of 2 cells with the learned potential PET-MAD, 64 runs (171 atoms): 4,089 to 6,558 s each on 4 vCPUs (AMD EPYC).", "r²SCAN relaxation, 128 runs (171 atoms): 105 to 1,025 s each on 16 vCPUs (AMD EPYC, Intel Xeon).", "HSE06 single point, 4 runs (171 atoms): 503 to 756 s each on 16 vCPUs (AMD EPYC)."]}